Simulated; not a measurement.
{"formula": "Ta2Ni3Ge", "space_group": "P6_3/mmc", "property": "magnetic ordering temperature, exchange couplings and magnons", "method": {"name": "r²SCAN linear response, with a classical Monte Carlo", "program": "The DFT code and UppASD 6.0.2"}, "notes": ["The spins are turned slightly, with all the electrons free to relax, and the energy is mapped on E = −Σ J e·e over pairs of unit vectors, so a positive J favours parallel spins.", "The Curie–Weiss temperature is much rougher than an ordering temperature, and can have the wrong sign where couplings compete.", "A coupling's neighbours are the number of such pairs that an atom of its first site has, on average.", "The values leave out spin–orbit coupling.", "The remaining notes are on the crystal's structure and ground state.", "r²SCAN can give a metal moments that are too large, or that the real one lacks, and can choose the wrong order."], "caution": "Some of these results are doubtful; see the notes after them.", "values": {"curie_temperature_K": 495, "mean_field_temperature_K": 627, "curie_weiss_temperature_K": 621, "model_keeps_the_order": true, "magnon_bandwidth_meV": 767, "spin_wave_stiffness_meV_Å2": 865, "exchange_stiffness_pJ_per_m": 13, "mean_spins_with_what_they_induce_μB": {"Ta": 0.67, "Ni": 0.56}, "chief_couplings": [{"pair": "Ni–Ni", "distance_Å": 2.38, "neighbours": 2, "J_meV": 16.7}, {"pair": "Ni–Ni", "distance_Å": 2.49, "neighbours": 2, "J_meV": 16.9}, {"pair": "Ta–Ni", "distance_Å": 2.78, "neighbours": 3, "J_meV": 8.8}, {"pair": "Ta–Ni", "distance_Å": 2.83, "neighbours": 6, "J_meV": 11.2}, {"pair": "Ta–Ta", "distance_Å": 2.88, "neighbours": 1, "J_meV": 41.3}, {"pair": "Ta–Ta", "distance_Å": 2.98, "neighbours": 3, "J_meV": 9.0}]}, "structure": {"cell": {"a": 4.871, "c": 7.709}, "sites": [["Ta", "4f", "1/3", "2/3", 0.0633], ["Ni", "6h", 0.8294, 0.6588, 0.25], ["Ge", "2a", 0, 0, 0]], "relaxed_in": "r²SCAN", "starting_structure": "a calculated one from the Materials Project"}, "ground_state": {"method": "r²SCAN", "program": "dft", "energy_above_hull_meV_per_atom": 27, "magnetic_order": "ferromagnetic"}, "notes_on_the_results": {"notes": ["In this calculation it is a metal.", "All of one atom's couplings add up to: Ta +162, Ni +162 meV. The model fades them out between 12 and 24 Å, and each sum is of the faded ones, though the chief couplings are given whole.", "In the model this order is stable against every small turn, so no spiral, canting or other order lies lower.", "Moments this small change their size as they turn, which the model leaves out, so the temperatures may be wrong by a factor of two or more.", "The magnons are from linear spin-wave theory without anisotropy. The higher magnons would be broadened by the electrons' spin flips. The model holds these small moments at a fixed size, so its magnons may be far off.", "The response is on a k-mesh of 700 points, with a smearing of 0.1 eV.", "A metal's distant couplings converge slowly. In our test on 142 metals of up to 16 atoms, by the force theorem, a k-mesh 1.5 times as fine, with the couplings faded out by 36 Å, changed the mean-field temperature by a median 1%. It changed those stiffnesses and magnon speeds that we would give as values by a median 3%, and one in ten by over 14%, and it reversed the order's stability against small turns in 9 of the metals."]}, "run_times": {"this_property": ["r²SCAN single point (12 atoms, 144 k-points, spin-polarised, light settings): 12 s on 4 vCPUs (AMD EPYC).", "r²SCAN single point with exchange couplings (12 atoms, 700 k-points, spin-polarised): 19 min on 16 vCPUs (Intel Xeon).", "UppASD, classical Heisenberg Monte Carlo temperature scan with the model's ground state and spin waves (10 spins and 18,246 couplings per cell, supercells of some thousands of spins): 9.5 min on 4 vCPUs (AMD EPYC).", "Together these used 5.7 vCPU-hours."]}}